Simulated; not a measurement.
{"formula": "Co2O3", "space_group": "R-3", "property": "electric field gradients and quadrupole couplings", "method": {"name": "r²SCAN+U (U = 2.3 eV on Co)", "program": "dft", "known_error": "In our tests on 74 crystals, none a known magnet or with a U, 83 quadrupole couplings lay typically 10% from the measured ones, but small ones can be far off, and in four salts with nearly degenerate d orbitals Fe's Mössbauer splittings were mostly 1.6 to 3 times too large."}, "notes": ["The gradients are for atoms at rest. Vzz is the tensor's principal value of largest size. A coupling is the size of eQVzz/h, for the isotope's tabulated quadrupole moment Q (Stone, IAEA, INDC(NDS)-0833, 2021). A site's number counts its element's sites in the structure's order.", "The remaining notes are on the crystal's structure and ground state.", "In a compound of low-spin Fe, Co or Ni without moments, the gap in r²SCAN+U can be too wide as well as too narrow."], "caution": "The crystal's structure or ground state is in some doubt; see the notes after the results.", "structure": {"cell": {"a": 4.818, "c": 13.514}, "sites": [["Co", "3a", 0, 0, 0], ["Co", "3b", 0, 0, 0.5], ["Co", "6c", 0, 0, 0.1816], ["O", "18f", 0.0226, 0.371, 0.7597]], "relaxed_in": "r²SCAN+U (U = 2.3 eV on Co)", "starting_structure": "a calculated one from the Open Quantum Materials Database"}, "values": {"sites": {"Co1": {"Vzz_1e21_V_per_m2": -0.21, "asymmetry": 0.0, "Vzz_axis": "along c", "isotope": "59Co", "quadrupole_coupling_size_MHz": 2.13, "highest_NQR_line_MHz": 0.457}, "Co2": {"Vzz_1e21_V_per_m2": 0.98, "asymmetry": 0.0, "Vzz_axis": "along c", "isotope": "59Co", "quadrupole_coupling_size_MHz": 9.99, "highest_NQR_line_MHz": 2.14}, "Co3": {"Vzz_1e21_V_per_m2": 0.22, "asymmetry": 0.0, "Vzz_axis": "along c", "isotope": "59Co", "quadrupole_coupling_size_MHz": 2.19, "highest_NQR_line_MHz": 0.47}, "O": {"Vzz_1e21_V_per_m2": 4.32, "asymmetry": 0.46, "isotope": "17O", "quadrupole_coupling_size_MHz": 2.67, "highest_NQR_line_MHz": 0.773}}}, "ground_state": {"method": "r²SCAN+U", "program": "dft", "energy_above_hull_meV_per_atom": 114, "magnetic_order": "none"}, "notes_on_the_results": {"notes": ["By Löwdin's projections, Co1's d orbitals hold 7.25 electrons, and dxy + dx²−y² − (dxz + dyz)/2 − dz² is +0.07, with z along the axis of Vzz; Co2's d orbitals hold 7.26 electrons, and dxy + dx²−y² − (dxz + dyz)/2 − dz² is −0.01, with z along the axis of Vzz; Co3's d orbitals hold 7.31 electrons, and dxy + dx²−y² − (dxz + dyz)/2 − dz² is −0.06, with z along the axis of Vzz. These counts move charge from anions to cations, so they compare only between sites with like neighbours, and to about 0.03 electron. A positive imbalance makes Vzz more positive, but uneven p orbitals, which aren't counted, often outweigh it.", "The remaining notes are on the crystal's structure and ground state.", "Another structure of this formula, one built by analogy with a form of Fe₂O₃, in space group R-3c, lies 70 meV per atom below the crystal."]}, "run_times": {"this_property": ["r²SCAN+U single point with electric field gradients (10 atoms, 432 k-points): 23 s on 4 vCPUs (Intel Xeon).", "r²SCAN+U single point (10 atoms, 432 k-points): 41 s on 4 vCPUs (Intel Xeon).", "Together these used 4.3 vCPU-minutes."]}}